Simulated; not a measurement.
{"series": "XPS lines: the dangling bonds of one stack, in a stack of SiO₂ on the polar faces of GaN", "what_changes": "its site. The atom with the hole differs too, as each member says", "about": "These values are gathered from the members' own records, and the series may have further members that aren't given here. A pair of members is compared in the methods that have both. The methods disagree on it if two put it in opposite orders, each by more than any stated margin, and it's otherwise too close to tell if one is within that margin. Signs are counted likewise. A percentage is null where the mean size is within the margin. Agreement between methods doesn't show that they're right.", "quantities": [{"quantity": "the change that the defect makes in an atom's Ga 2p binding energy, in eV, with the defect in charge 0", "methods_and_checks": ["XPS binding energies by ΔSCF in VASP 6.6.1, with plane waves to 420 eV and PAW potentials, in the screened hybrid HSE06, the meta-GGA r²SCAN and the GGA PBEsol, each self-consistent. A binding energy is the total energy with one core electron taken from one atom, less the ground state's, with the atoms held. The valence electrons relax about the hole. The hole is spherical and has no spin, and the other core electrons are frozen, so there are no multiplets, spin–orbit splittings, satellites or widths. The structures were relaxed beforehand in our DFT code's HSE06. The runs have the one k-point (¼, ¼, ¼). The electron leaves the cell, and the hole's periodic images are removed by this study's own solution of Komsa and Pasquarello's model, with the layers' calculated optical permittivities. That leaves a lone hole at its nearest interface, with the thick layer on each side going on for ever, and with any layer of under 8.5 Å between them as it is. No layer has free carriers. The defect has the lowest form that a search found near its site, from starts that were built by rule or proposed by learned potentials. It's named as it was built, and its bonds show what it became. Only a few of the added and near atoms have a hole. Most near ones were picked for a bond to an added atom or for the largest change of their potential in our DFT code, so they aren't typical. Each charge has the spin that a search for lower electronic states found in our DFT code, and keeps it with the hole. Of the charges that stayed at the defect, those given are up to three that HSE06 has lowest as the Fermi level crosses the gap of GaN, with the one at its top, and the neutral one of a bare O vacancy. None under −4 was tried, and those over +4 only for some impurities and added protons. The defect's own images are removed by that model too, with static permittivities, and its cell is lined up with the clean stack at the far atoms. Each binding energy is calculated as a difference from the same line in a gas. A shift uses no measured value. The valence edge of GaN is its bulk's, at the layer's middle in the clean stack, in each functional's own bands, and a crystal's includes spin–orbit coupling. Its distance from this cell's last filled level is our DFT code's, with r²SCAN's for PBEsol. A measurement from the Fermi level is higher by that level's height over the edge. Against measurements, this study's HSE06 values (r²SCAN's at metals) were off on average by 0.32 eV (28.4%) in 55 shifts of atoms at interfaces or defects (with the right sign in 50 of the 51 of 0.3 eV or more), 0.33 eV (12.1%) in 16 shifts between layers (with the right sign in 16 of the 16 of 0.3 eV or more) and 0.42 eV (42% of a typical shift of 1 eV) in 38 lines counted from another element's or from a metal's Fermi level. Our marks are 25% with nine right signs in ten for each of the first two groups, and 0.5 eV for the third. By those, the first misses. Without GeO₂'s values, whose miss led us to change Ge's PAW file, the first group was 0.29 eV (26.6%) off, and the first misses. 49 more measured values have no calculated one. A measured peak's assignment to a bonding is itself often inferred, and some were measured on another shell, as Ga's and Ge's 3d. Of the shifts in the first two groups, Ga's 6 were 0.39 eV (55%) off, too small. As a test of the frozen core, HSE06's shifts between gas molecules were set against all-electron ΔSCF in PySCF: Ga 2p was, on average over 2 shifts, 0.08 eV (5%) too large. Each value is one atom's, in one small model, and atoms of one bonding differ by a few tenths of an eV in a glass. The core is frozen but for the hole."], "members": [{"member": "a dangling bond on Ga, backed by three N (built at H155), 0.7 Å into the GaN from interface 1: Ga141, 0.0 Å from the defect's centre, with bonds to three N", "HSE06": 0.13, "r²SCAN": 0.08, "PBEsol": 0.12}, {"member": "a dangling bond on Ga, backed by three N (built at H156), 0.6 Å into the GaN from interface 1: Ga138, 0.0 Å from the defect's centre, with bonds to three N", "HSE06": 0.13, "r²SCAN": 0.09, "PBEsol": 0.13}, {"member": "a dangling bond on N, backed by three Ga (built at H173), 1.1 Å into the GaN from interface 2: Ga20, 1.9 Å from the defect's centre, with bonds to four N", "HSE06": -0.03, "r²SCAN": -0.11}, {"member": "a dangling bond on N, backed by three Ga (built at H174), 1.0 Å into the GaN from interface 2: Ga30, 1.9 Å from the defect's centre, with bonds to four N", "HSE06": -0.05, "r²SCAN": -0.12}], "agreement": {"margin": 0.1, "all methods": {"on_each_member's_sign": {"agree": 0, "disagree": 0, "too_close_to_tell": 4}, "on_each_pair's_order": {"agree": 4, "disagree": 0, "too_close_to_tell": 2}}, "r²SCAN against HSE06": {"on_each_member's_sign": {"agree": 0, "disagree": 0, "too_close_to_tell": 4}, "on_each_pair's_order": {"agree": 4, "disagree": 0, "too_close_to_tell": 2}, "mean_difference": -0.06, "mean_absolute_difference_as_percent_of_the_mean_size": null, "mean_absolute_difference_in_changes_between_members_as_percent_of_their_mean_size": 20.0}, "PBEsol against HSE06": {"on_each_member's_sign": {"agree": 2, "disagree": 0}, "on_each_pair's_order": {"agree": 0, "disagree": 0, "too_close_to_tell": 1}, "mean_difference": -0.005, "mean_absolute_difference_as_percent_of_the_mean_size": 3.8, "mean_absolute_difference_in_changes_between_members_as_percent_of_their_mean_size": null}}}, {"quantity": "the change that the defect makes in an atom's N 1s binding energy, in eV, with the defect in charge 0", "methods_and_checks": ["XPS binding energies by ΔSCF in VASP 6.6.1, with plane waves to 420 eV and PAW potentials, in the screened hybrid HSE06, the meta-GGA r²SCAN and the GGA PBEsol, each self-consistent. A binding energy is the total energy with one core electron taken from one atom, less the ground state's, with the atoms held. The valence electrons relax about the hole. The hole is spherical and has no spin, and the other core electrons are frozen, so there are no multiplets, spin–orbit splittings, satellites or widths. The structures were relaxed beforehand in our DFT code's HSE06. The runs have the one k-point (¼, ¼, ¼). The electron leaves the cell, and the hole's periodic images are removed by this study's own solution of Komsa and Pasquarello's model, with the layers' calculated optical permittivities. That leaves a lone hole at its nearest interface, with the thick layer on each side going on for ever, and with any layer of under 8.5 Å between them as it is. No layer has free carriers. The defect has the lowest form that a search found near its site, from starts that were built by rule or proposed by learned potentials. It's named as it was built, and its bonds show what it became. Only a few of the added and near atoms have a hole. Most near ones were picked for a bond to an added atom or for the largest change of their potential in our DFT code, so they aren't typical. Each charge has the spin that a search for lower electronic states found in our DFT code, and keeps it with the hole. Of the charges that stayed at the defect, those given are up to three that HSE06 has lowest as the Fermi level crosses the gap of GaN, with the one at its top, and the neutral one of a bare O vacancy. None under −4 was tried, and those over +4 only for some impurities and added protons. The defect's own images are removed by that model too, with static permittivities, and its cell is lined up with the clean stack at the far atoms. Each binding energy is calculated as a difference from the same line in a gas, and put on an absolute scale by the measured N 1s at 405.56 eV in NH₃ (as given in Huang, J. Chem. Theory Comput., 20, 7990, 2024). A shift uses no measured value. The valence edge of GaN is its bulk's, at the layer's middle in the clean stack, in each functional's own bands, and a crystal's includes spin–orbit coupling. Its distance from this cell's last filled level is our DFT code's, with r²SCAN's for PBEsol. A measurement from the Fermi level is higher by that level's height over the edge. Against measurements, this study's HSE06 values (r²SCAN's at metals) were off on average by 0.32 eV (28.4%) in 55 shifts of atoms at interfaces or defects (with the right sign in 50 of the 51 of 0.3 eV or more), 0.33 eV (12.1%) in 16 shifts between layers (with the right sign in 16 of the 16 of 0.3 eV or more) and 0.42 eV (42% of a typical shift of 1 eV) in 38 lines counted from another element's or from a metal's Fermi level. Our marks are 25% with nine right signs in ten for each of the first two groups, and 0.5 eV for the third. By those, the first misses. Without GeO₂'s values, whose miss led us to change Ge's PAW file, the first group was 0.29 eV (26.6%) off, and the first misses. 49 more measured values have no calculated one. A measured peak's assignment to a bonding is itself often inferred, and some were measured on another shell, as Ga's and Ge's 3d. As a test of the frozen core, HSE06's shifts between gas molecules were set against all-electron ΔSCF in PySCF: N 1s was, on average over 5 shifts, 0.07 eV (2%) off. Each value is one atom's, in one small model, and atoms of one bonding differ by a few tenths of an eV in a glass. The core is frozen but for the hole."], "members": [{"member": "a dangling bond on Ga, backed by three N (built at H155), 0.7 Å into the GaN from interface 1: N123, 2.0 Å from the defect's centre, with bonds to four Ga", "HSE06": -0.08, "r²SCAN": -0.07, "PBEsol": -0.04}, {"member": "a dangling bond on Ga, backed by three N (built at H156), 0.6 Å into the GaN from interface 1: N122, 2.0 Å from the defect's centre, with bonds to four Ga", "HSE06": -0.07, "r²SCAN": -0.06, "PBEsol": -0.04}], "agreement": {"margin": 0.1, "all methods": {"on_each_member's_sign": {"agree": 0, "disagree": 0, "too_close_to_tell": 2}, "on_each_pair's_order": {"agree": 0, "disagree": 0, "too_close_to_tell": 1}}, "r²SCAN against HSE06": {"on_each_member's_sign": {"agree": 0, "disagree": 0, "too_close_to_tell": 2}, "on_each_pair's_order": {"agree": 0, "disagree": 0, "too_close_to_tell": 1}, "mean_difference": 0.01, "mean_absolute_difference_as_percent_of_the_mean_size": null, "mean_absolute_difference_in_changes_between_members_as_percent_of_their_mean_size": null}, "PBEsol against HSE06": {"on_each_member's_sign": {"agree": 0, "disagree": 0, "too_close_to_tell": 2}, "on_each_pair's_order": {"agree": 0, "disagree": 0, "too_close_to_tell": 1}, "mean_difference": 0.035, "mean_absolute_difference_as_percent_of_the_mean_size": null, "mean_absolute_difference_in_changes_between_members_as_percent_of_their_mean_size": null}}}, {"quantity": "the change that the defect makes in an atom's Ga 2p binding energy, in eV, with the defect in charge +1", "methods_and_checks": ["XPS binding energies by ΔSCF in VASP 6.6.1, with plane waves to 420 eV and PAW potentials, in the screened hybrid HSE06, the meta-GGA r²SCAN and the GGA PBEsol, each self-consistent. A binding energy is the total energy with one core electron taken from one atom, less the ground state's, with the atoms held. The valence electrons relax about the hole. The hole is spherical and has no spin, and the other core electrons are frozen, so there are no multiplets, spin–orbit splittings, satellites or widths. The structures were relaxed beforehand in our DFT code's HSE06. The runs have the one k-point (¼, ¼, ¼). The electron leaves the cell, and the hole's periodic images are removed by this study's own solution of Komsa and Pasquarello's model, with the layers' calculated optical permittivities. That leaves a lone hole at its nearest interface, with the thick layer on each side going on for ever, and with any layer of under 8.5 Å between them as it is. No layer has free carriers. The defect has the lowest form that a search found near its site, from starts that were built by rule or proposed by learned potentials. It's named as it was built, and its bonds show what it became. Only a few of the added and near atoms have a hole. Most near ones were picked for a bond to an added atom or for the largest change of their potential in our DFT code, so they aren't typical. Each charge has the spin that a search for lower electronic states found in our DFT code, and keeps it with the hole. Of the charges that stayed at the defect, those given are up to three that HSE06 has lowest as the Fermi level crosses the gap of GaN, with the one at its top, and the neutral one of a bare O vacancy. None under −4 was tried, and those over +4 only for some impurities and added protons. The defect's own images are removed by that model too, with static permittivities, and its cell is lined up with the clean stack at the far atoms. Each binding energy is calculated as a difference from the same line in a gas. A shift uses no measured value. The valence edge of GaN is its bulk's, at the layer's middle in the clean stack, in each functional's own bands, and a crystal's includes spin–orbit coupling. Its distance from this cell's last filled level is our DFT code's, with r²SCAN's for PBEsol. A measurement from the Fermi level is higher by that level's height over the edge. Against measurements, this study's HSE06 values (r²SCAN's at metals) were off on average by 0.32 eV (28.4%) in 55 shifts of atoms at interfaces or defects (with the right sign in 50 of the 51 of 0.3 eV or more), 0.33 eV (12.1%) in 16 shifts between layers (with the right sign in 16 of the 16 of 0.3 eV or more) and 0.42 eV (42% of a typical shift of 1 eV) in 38 lines counted from another element's or from a metal's Fermi level. Our marks are 25% with nine right signs in ten for each of the first two groups, and 0.5 eV for the third. By those, the first misses. Without GeO₂'s values, whose miss led us to change Ge's PAW file, the first group was 0.29 eV (26.6%) off, and the first misses. 49 more measured values have no calculated one. A measured peak's assignment to a bonding is itself often inferred, and some were measured on another shell, as Ga's and Ge's 3d. Of the shifts in the first two groups, Ga's 6 were 0.39 eV (55%) off, too small. As a test of the frozen core, HSE06's shifts between gas molecules were set against all-electron ΔSCF in PySCF: Ga 2p was, on average over 2 shifts, 0.08 eV (5%) too large. Each value is one atom's, in one small model, and atoms of one bonding differ by a few tenths of an eV in a glass. The core is frozen but for the hole."], "members": [{"member": "a dangling bond on Ga, backed by three N (built at H155), 1.1 Å into the GaN from interface 1: Ga141, 0.0 Å from the defect's centre, with bonds to three N", "HSE06": 1.96, "r²SCAN": 1.82, "PBEsol": 1.75}, {"member": "a dangling bond on Ga, backed by three N (built at H156), 1.1 Å into the GaN from interface 1: Ga138, 0.0 Å from the defect's centre, with bonds to three N", "HSE06": 1.87, "r²SCAN": 1.75, "PBEsol": 1.69}], "agreement": {"margin": 0.1, "all methods": {"on_each_member's_sign": {"agree": 2, "disagree": 0}, "on_each_pair's_order": {"agree": 0, "disagree": 0, "too_close_to_tell": 1}}, "r²SCAN against HSE06": {"on_each_member's_sign": {"agree": 2, "disagree": 0}, "on_each_pair's_order": {"agree": 0, "disagree": 0, "too_close_to_tell": 1}, "mean_difference": -0.13, "mean_absolute_difference_as_percent_of_the_mean_size": 6.8, "mean_absolute_difference_in_changes_between_members_as_percent_of_their_mean_size": null}, "PBEsol against HSE06": {"on_each_member's_sign": {"agree": 2, "disagree": 0}, "on_each_pair's_order": {"agree": 0, "disagree": 0, "too_close_to_tell": 1}, "mean_difference": -0.195, "mean_absolute_difference_as_percent_of_the_mean_size": 10.2, "mean_absolute_difference_in_changes_between_members_as_percent_of_their_mean_size": null}}}, {"quantity": "the change that the defect makes in an atom's N 1s binding energy, in eV, with the defect in charge +1", "methods_and_checks": ["XPS binding energies by ΔSCF in VASP 6.6.1, with plane waves to 420 eV and PAW potentials, in the screened hybrid HSE06, the meta-GGA r²SCAN and the GGA PBEsol, each self-consistent. A binding energy is the total energy with one core electron taken from one atom, less the ground state's, with the atoms held. The valence electrons relax about the hole. The hole is spherical and has no spin, and the other core electrons are frozen, so there are no multiplets, spin–orbit splittings, satellites or widths. The structures were relaxed beforehand in our DFT code's HSE06. The runs have the one k-point (¼, ¼, ¼). The electron leaves the cell, and the hole's periodic images are removed by this study's own solution of Komsa and Pasquarello's model, with the layers' calculated optical permittivities. That leaves a lone hole at its nearest interface, with the thick layer on each side going on for ever, and with any layer of under 8.5 Å between them as it is. No layer has free carriers. The defect has the lowest form that a search found near its site, from starts that were built by rule or proposed by learned potentials. It's named as it was built, and its bonds show what it became. Only a few of the added and near atoms have a hole. Most near ones were picked for a bond to an added atom or for the largest change of their potential in our DFT code, so they aren't typical. Each charge has the spin that a search for lower electronic states found in our DFT code, and keeps it with the hole. Of the charges that stayed at the defect, those given are up to three that HSE06 has lowest as the Fermi level crosses the gap of GaN, with the one at its top, and the neutral one of a bare O vacancy. None under −4 was tried, and those over +4 only for some impurities and added protons. The defect's own images are removed by that model too, with static permittivities, and its cell is lined up with the clean stack at the far atoms. Each binding energy is calculated as a difference from the same line in a gas, and put on an absolute scale by the measured N 1s at 405.56 eV in NH₃ (as given in Huang, J. Chem. Theory Comput., 20, 7990, 2024). A shift uses no measured value. The valence edge of GaN is its bulk's, at the layer's middle in the clean stack, in each functional's own bands, and a crystal's includes spin–orbit coupling. Its distance from this cell's last filled level is our DFT code's, with r²SCAN's for PBEsol. A measurement from the Fermi level is higher by that level's height over the edge. Against measurements, this study's HSE06 values (r²SCAN's at metals) were off on average by 0.32 eV (28.4%) in 55 shifts of atoms at interfaces or defects (with the right sign in 50 of the 51 of 0.3 eV or more), 0.33 eV (12.1%) in 16 shifts between layers (with the right sign in 16 of the 16 of 0.3 eV or more) and 0.42 eV (42% of a typical shift of 1 eV) in 38 lines counted from another element's or from a metal's Fermi level. Our marks are 25% with nine right signs in ten for each of the first two groups, and 0.5 eV for the third. By those, the first misses. Without GeO₂'s values, whose miss led us to change Ge's PAW file, the first group was 0.29 eV (26.6%) off, and the first misses. 49 more measured values have no calculated one. A measured peak's assignment to a bonding is itself often inferred, and some were measured on another shell, as Ga's and Ge's 3d. As a test of the frozen core, HSE06's shifts between gas molecules were set against all-electron ΔSCF in PySCF: N 1s was, on average over 5 shifts, 0.07 eV (2%) off. Each value is one atom's, in one small model, and atoms of one bonding differ by a few tenths of an eV in a glass. The core is frozen but for the hole."], "members": [{"member": "a dangling bond on Ga, backed by three N (built at H155), 1.1 Å into the GaN from interface 1: N123, 1.9 Å from the defect's centre, with bonds to four Ga", "HSE06": 1.05, "r²SCAN": 1.0, "PBEsol": 0.96}, {"member": "a dangling bond on Ga, backed by three N (built at H156), 1.1 Å into the GaN from interface 1: N122, 1.9 Å from the defect's centre, with bonds to four Ga", "HSE06": 0.94, "r²SCAN": 0.91, "PBEsol": 0.86}], "agreement": {"margin": 0.1, "all methods": {"on_each_member's_sign": {"agree": 2, "disagree": 0}, "on_each_pair's_order": {"agree": 0, "disagree": 0, "too_close_to_tell": 1}}, "r²SCAN against HSE06": {"on_each_member's_sign": {"agree": 2, "disagree": 0}, "on_each_pair's_order": {"agree": 0, "disagree": 0, "too_close_to_tell": 1}, "mean_difference": -0.04, "mean_absolute_difference_as_percent_of_the_mean_size": 4.0, "mean_absolute_difference_in_changes_between_members_as_percent_of_their_mean_size": 18.2}, "PBEsol against HSE06": {"on_each_member's_sign": {"agree": 2, "disagree": 0}, "on_each_pair's_order": {"agree": 0, "disagree": 0, "too_close_to_tell": 1}, "mean_difference": -0.085, "mean_absolute_difference_as_percent_of_the_mean_size": 8.5, "mean_absolute_difference_in_changes_between_members_as_percent_of_their_mean_size": 9.1}}}, {"quantity": "the change that the defect makes in an atom's Ga 2p binding energy, in eV, with the defect in charge −1", "methods_and_checks": ["XPS binding energies by ΔSCF in VASP 6.6.1, with plane waves to 420 eV and PAW potentials, in the screened hybrid HSE06, the meta-GGA r²SCAN and the GGA PBEsol, each self-consistent. A binding energy is the total energy with one core electron taken from one atom, less the ground state's, with the atoms held. The valence electrons relax about the hole. The hole is spherical and has no spin, and the other core electrons are frozen, so there are no multiplets, spin–orbit splittings, satellites or widths. The structures were relaxed beforehand in our DFT code's HSE06. The runs have the one k-point (¼, ¼, ¼). The electron leaves the cell, and the hole's periodic images are removed by this study's own solution of Komsa and Pasquarello's model, with the layers' calculated optical permittivities. That leaves a lone hole at its nearest interface, with the thick layer on each side going on for ever, and with any layer of under 8.5 Å between them as it is. No layer has free carriers. The defect has the lowest form that a search found near its site, from starts that were built by rule or proposed by learned potentials. It's named as it was built, and its bonds show what it became. Only a few of the added and near atoms have a hole. Most near ones were picked for a bond to an added atom or for the largest change of their potential in our DFT code, so they aren't typical. Each charge has the spin that a search for lower electronic states found in our DFT code, and keeps it with the hole. Of the charges that stayed at the defect, those given are up to three that HSE06 has lowest as the Fermi level crosses the gap of GaN, with the one at its top, and the neutral one of a bare O vacancy. None under −4 was tried, and those over +4 only for some impurities and added protons. The defect's own images are removed by that model too, with static permittivities, and its cell is lined up with the clean stack at the far atoms. Each binding energy is calculated as a difference from the same line in a gas. A shift uses no measured value. The valence edge of GaN is its bulk's, at the layer's middle in the clean stack, in each functional's own bands, and a crystal's includes spin–orbit coupling. Its distance from this cell's last filled level is our DFT code's, with r²SCAN's for PBEsol. A measurement from the Fermi level is higher by that level's height over the edge. Against measurements, this study's HSE06 values (r²SCAN's at metals) were off on average by 0.32 eV (28.4%) in 55 shifts of atoms at interfaces or defects (with the right sign in 50 of the 51 of 0.3 eV or more), 0.33 eV (12.1%) in 16 shifts between layers (with the right sign in 16 of the 16 of 0.3 eV or more) and 0.42 eV (42% of a typical shift of 1 eV) in 38 lines counted from another element's or from a metal's Fermi level. Our marks are 25% with nine right signs in ten for each of the first two groups, and 0.5 eV for the third. By those, the first misses. Without GeO₂'s values, whose miss led us to change Ge's PAW file, the first group was 0.29 eV (26.6%) off, and the first misses. 49 more measured values have no calculated one. A measured peak's assignment to a bonding is itself often inferred, and some were measured on another shell, as Ga's and Ge's 3d. Of the shifts in the first two groups, Ga's 6 were 0.39 eV (55%) off, too small. As a test of the frozen core, HSE06's shifts between gas molecules were set against all-electron ΔSCF in PySCF: Ga 2p was, on average over 2 shifts, 0.08 eV (5%) too large. Each value is one atom's, in one small model, and atoms of one bonding differ by a few tenths of an eV in a glass. The core is frozen but for the hole."], "members": [{"member": "a dangling bond on N, backed by three Ga (built at H173), 1.0 Å into the GaN from interface 2: Ga20, 1.8 Å from the defect's centre, with bonds to four N", "HSE06": -1.11, "r²SCAN": -1.07, "PBEsol": -1.01}, {"member": "a dangling bond on N, backed by three Ga (built at H174), 1.0 Å into the GaN from interface 2: Ga30, 1.8 Å from the defect's centre, with bonds to four N", "HSE06": -1.07, "r²SCAN": -1.03, "PBEsol": -0.97}], "agreement": {"margin": 0.1, "all methods": {"on_each_member's_sign": {"agree": 2, "disagree": 0}, "on_each_pair's_order": {"agree": 0, "disagree": 0, "too_close_to_tell": 1}}, "r²SCAN against HSE06": {"on_each_member's_sign": {"agree": 2, "disagree": 0}, "on_each_pair's_order": {"agree": 0, "disagree": 0, "too_close_to_tell": 1}, "mean_difference": 0.04, "mean_absolute_difference_as_percent_of_the_mean_size": 3.7, "mean_absolute_difference_in_changes_between_members_as_percent_of_their_mean_size": null}, "PBEsol against HSE06": {"on_each_member's_sign": {"agree": 2, "disagree": 0}, "on_each_pair's_order": {"agree": 0, "disagree": 0, "too_close_to_tell": 1}, "mean_difference": 0.1, "mean_absolute_difference_as_percent_of_the_mean_size": 9.2, "mean_absolute_difference_in_changes_between_members_as_percent_of_their_mean_size": null}}}, {"quantity": "the change that the defect makes in an atom's N 1s binding energy, in eV, with the defect in charge −1", "methods_and_checks": ["XPS binding energies by ΔSCF in VASP 6.6.1, with plane waves to 420 eV and PAW potentials, in the screened hybrid HSE06, the meta-GGA r²SCAN and the GGA PBEsol, each self-consistent. A binding energy is the total energy with one core electron taken from one atom, less the ground state's, with the atoms held. The valence electrons relax about the hole. The hole is spherical and has no spin, and the other core electrons are frozen, so there are no multiplets, spin–orbit splittings, satellites or widths. The structures were relaxed beforehand in our DFT code's HSE06. The runs have the one k-point (¼, ¼, ¼). The electron leaves the cell, and the hole's periodic images are removed by this study's own solution of Komsa and Pasquarello's model, with the layers' calculated optical permittivities. That leaves a lone hole at its nearest interface, with the thick layer on each side going on for ever, and with any layer of under 8.5 Å between them as it is. No layer has free carriers. The defect has the lowest form that a search found near its site, from starts that were built by rule or proposed by learned potentials. It's named as it was built, and its bonds show what it became. Only a few of the added and near atoms have a hole. Most near ones were picked for a bond to an added atom or for the largest change of their potential in our DFT code, so they aren't typical. Each charge has the spin that a search for lower electronic states found in our DFT code, and keeps it with the hole. Of the charges that stayed at the defect, those given are up to three that HSE06 has lowest as the Fermi level crosses the gap of GaN, with the one at its top, and the neutral one of a bare O vacancy. None under −4 was tried, and those over +4 only for some impurities and added protons. The defect's own images are removed by that model too, with static permittivities, and its cell is lined up with the clean stack at the far atoms. Each binding energy is calculated as a difference from the same line in a gas, and put on an absolute scale by the measured N 1s at 405.56 eV in NH₃ (as given in Huang, J. Chem. Theory Comput., 20, 7990, 2024). A shift uses no measured value. The valence edge of GaN is its bulk's, at the layer's middle in the clean stack, in each functional's own bands, and a crystal's includes spin–orbit coupling. Its distance from this cell's last filled level is our DFT code's, with r²SCAN's for PBEsol. A measurement from the Fermi level is higher by that level's height over the edge. Against measurements, this study's HSE06 values (r²SCAN's at metals) were off on average by 0.32 eV (28.4%) in 55 shifts of atoms at interfaces or defects (with the right sign in 50 of the 51 of 0.3 eV or more), 0.33 eV (12.1%) in 16 shifts between layers (with the right sign in 16 of the 16 of 0.3 eV or more) and 0.42 eV (42% of a typical shift of 1 eV) in 38 lines counted from another element's or from a metal's Fermi level. Our marks are 25% with nine right signs in ten for each of the first two groups, and 0.5 eV for the third. By those, the first misses. Without GeO₂'s values, whose miss led us to change Ge's PAW file, the first group was 0.29 eV (26.6%) off, and the first misses. 49 more measured values have no calculated one. A measured peak's assignment to a bonding is itself often inferred, and some were measured on another shell, as Ga's and Ge's 3d. As a test of the frozen core, HSE06's shifts between gas molecules were set against all-electron ΔSCF in PySCF: N 1s was, on average over 5 shifts, 0.07 eV (2%) off. Each value is one atom's, in one small model, and atoms of one bonding differ by a few tenths of an eV in a glass. The core is frozen but for the hole."], "members": [{"member": "a dangling bond on N, backed by three Ga (built at H173), 1.0 Å into the GaN from interface 2: N7, 0.0 Å from the defect's centre, with bonds to three Ga", "HSE06": -2.68, "r²SCAN": -2.62, "PBEsol": -2.45}, {"member": "a dangling bond on N, backed by three Ga (built at H174), 1.0 Å into the GaN from interface 2: N15, 0.0 Å from the defect's centre, with bonds to three Ga", "HSE06": -2.69, "r²SCAN": -2.63, "PBEsol": -2.46}], "agreement": {"margin": 0.1, "all methods": {"on_each_member's_sign": {"agree": 2, "disagree": 0}, "on_each_pair's_order": {"agree": 0, "disagree": 0, "too_close_to_tell": 1}}, "r²SCAN against HSE06": {"on_each_member's_sign": {"agree": 2, "disagree": 0}, "on_each_pair's_order": {"agree": 0, "disagree": 0, "too_close_to_tell": 1}, "mean_difference": 0.06, "mean_absolute_difference_as_percent_of_the_mean_size": 2.2, "mean_absolute_difference_in_changes_between_members_as_percent_of_their_mean_size": null}, "PBEsol against HSE06": {"on_each_member's_sign": {"agree": 2, "disagree": 0}, "on_each_pair's_order": {"agree": 0, "disagree": 0, "too_close_to_tell": 1}, "mean_difference": 0.23, "mean_absolute_difference_as_percent_of_the_mean_size": 8.6, "mean_absolute_difference_in_changes_between_members_as_percent_of_their_mean_size": null}}}]}